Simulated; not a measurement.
{"formula": "Ti12PdZn3", "space_group": "P4/mmm", "property": "Bader charges", "method": {"name": "r²SCAN, with Bader's analysis of the density", "program": "our DFT code", "known_error": "In our tests on over 100 crystals, our DFT code's and VASP's mean charges of an element differed by 0.01 e in the median, and by about 0.3 e at most, in perchlorates, where our DFT code's match a calculation with all the electrons."}, "notes": ["Sites are numbered by element in the order of the structure's list, and are given only where an element's atoms differ by 0.05 e or more.", "A Bader charge is not an oxidation state: in a salt it's usually smaller, and in an alloy it also counts how the atoms share the space.", "Our own script averages the atoms' charges, and gives any maximum of the density on a bond between two like atoms of a non-metal or metalloid to those atoms.", "Electrons between the atoms, as in an electride, count as an atom's unless the density has a maximum there.", "The remaining notes are on the crystal's structure and ground state.", "r²SCAN can give a metal moments that are too large, or that the real one lacks, and can choose the wrong order."], "caution": "The crystal's structure or ground state is in some doubt; see the notes after the results.", "structure": {"cell": {"a": 3.997, "c": 16.23}, "sites": [["Ti", "1a", 0, 0, 0], ["Ti", "1b", 0, 0, 0.5], ["Ti", "2g", 0, 0, 0.2527], ["Ti", "4i", 0, 0.5, 0.1278], ["Ti", "4i", 0, 0.5, 0.3762], ["Pd", "1c", 0.5, 0.5, 0], ["Zn", "1d", 0.5, 0.5, 0.5], ["Zn", "2h", 0.5, 0.5, 0.2516]], "relaxed_in": "r²SCAN", "starting_structure": "a calculated one from the Alexandria database"}, "values": {"mean_charges_e": {"Ti": 0.6, "Pd": -2.29, "Zn": -1.63}, "charges_of_unlike_sites_e": {"Ti1": 0.81, "Ti2": 0.56, "Ti3": 0.55, "Ti4": 0.64, "Ti5": 0.53}, "mean_basin_volumes_Å3": {"Ti": 14.0, "Pd": 26.0, "Zn": 21.6}}, "ground_state": {"method": "r²SCAN", "program": "our DFT code", "energy_above_hull_meV_per_atom": 58, "magnetic_order": "ferrimagnetic", "kind_of_order_is_decided_in_this_method": false}, "notes_on_the_results": {"notes": ["The remaining notes are on the crystal's structure and ground state.", "The magnetic order is undecided, since the lowest states are too close to rank with confidence.", "In its magnetic order, a distortion shifts atoms by up to 0.04 Å, which is averaged out in the structure that is given."]}, "run_times": {"this_property": ["Our DFT code, r²SCAN single point with Bader charges (16 atoms, 792 k-points, spin-polarised): 3.5 min on 16 vCPUs (AMD EPYC)."]}}